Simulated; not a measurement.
{"film": "amorphous Ga₂O₃", "defect": "one H in an oxygen vacancy", "method": "Plane-wave PAW DFT in VASP 6.6.1, with the potentials In_d, Ga_d_GW, Zn, O and H, at 450 eV, in a periodic amorphous cell of about 72 metal atoms, made self-consistent at the one k-point (¼, ¼, ¼). Each run begins with a rough one in PBEsol, which in a charged cell gives a BRMIX warning, as it starts from neutral atoms. Every run is a single point at a structure that r²SCAN relaxed in our DFT code, in a cell that a learned potential had quenched. A defect's structure is a minimum from a search about one site. It needn't be the lowest there, nor its charge the stable one. The cell has one defect for about 100 O, and a uniform background cancels any charge. Its O are matched to the perfect film's by the least movement, which also names any vacant site, and a distance from the defect is from the nearest of that site and its H. r²SCAN and LAK are meta-GGAs, and HSE06 is a screened hybrid. A shift is a core electron's binding energy, as XPS sees it, less its element's mean in the perfect cell. An initial-state shift has no hole, and is that of the depth of r²SCAN's 1s level, for the metals too. A shift with the hole comes from the cost in total energy of taking an electron from one atom's O 1s, In 3d, Ga 2p or Zn 2p shell and out of the cell, while the valence electrons relax, without spin, and the atoms and the other core electrons are held. That cost less the 1s level's depth is set against its mean over eight O, or two atoms of that metal, drawn at random from the perfect cell, and the difference is added to the initial-state shift. A defect's cell is aligned with the perfect one on the levels of the half of the atoms that lie furthest from the defect. The atoms described are any hydroxyl's O, the nearest metal to any H on metal and, where electrons are trapped, the nearby metal or pair of metals whose spheres gain most s electrons in r²SCAN. Beside an H, those must also match the metals that hold the electrons in our DFT code. If that leaves no O or no metal, the most changed one is added, which is that within 4 Å whose 1s level the defect moves most, up or down. In, Ga and Zn count as bonded to O within 2.65, 2.35 and 2.5 Å, and to H within 2.45, 2.2 and 2.25, and H to O within 1.3. Sites with no such form, which can be most of them, give no value. Two sites that lead to one form count once, and a quantity is over those that have it in all its methods.", "film's_making": "The film is modelled by 8 cubic, periodic and stoichiometric cells of 180 atoms, with no surface and no hydrogen of their own. A learned potential cooled each from a melt, at 10 K/ps from 1,900 to 700 K, at no pressure. r²SCAN relaxed the cells to zero pressure, though a cube keeps a shear stress of about 1 GPa, and aged them: it put a vacancy (neutral, and +2) or a proton at each O, or a hydride beside each metal atom, relaxed, undid that and relaxed again, and kept any form that was over 0.04 eV lower with no O–O or metal–metal bond. A wider search can still find lower ones. A sputtered or ALD film isn't made so, and its structure may differ.", "known_errors": "An initial-state shift can have the wrong sign beside a defect: in our first 450 or so defects, r²SCAN's hole added 0.4 to 1.0 eV at a hydroxyl, and took 0.3 to 1.0 eV from a metal with trapped electrons, 0.2 ± 0.1 from a hydride's metal and 0.1 ± 0.2 from an O beside a vacancy. Beside a charged defect that was alone, with no free carriers, the shifts would be roughly 0.2 eV higher for each positive charge and lower for each negative one, which can be 100% of them, and that isn't added. The few drawn atoms leave the zero of the shifts with a hole unsure by about 0.04 eV, or 8% of a shift of 0.5 eV. In five defects' cells, a cutoff of 600 eV or four k-points moved r²SCAN's shifts by at most 0.01 eV, or 2% of their mean size. Between gases, such shifts were within about 5% of those of PySCF with all electrons, though each metal had only two or three gases. No larger cell was tried, and no second code has repeated a film.", "lab_check": "Against hydroxyls' measured O 1s shifts in eight crystalline hydroxides and oxyhydroxides, r²SCAN's were 14% (0.16 eV) off on average, mostly too small, which passes our bar of 25%. LAK's and HSE06's were 12% off. In amorphous InGaZnO₄, ZnGa₂O₄ and ZnAl₂O₄, seven separations of O 1s from a metal's line, less the same in that metal's own oxide, were 92% (0.23 eV) off in r²SCAN, which misses that bar, though the sources themselves scatter by 0.1 to 0.3 eV. The shifts of metal–metal bonds in GaSe and InSe had the right sign and were 33% too small, but are too few for a test. No shift at a vacancy or a hydride was checked.", "summary_of": "XPS shifts", "density_g/cm³": 5.26, "cells": 8, "the Ga 2p shift of a metal with a share of the trapped electrons at charge −1 (with two electrons trapped on metals), with the hole, in eV": {"values": 52, "how_many_of_those_are_of_a_form_that": {"is of a sort that in HSE06 is almost never as stable as charge +1, except in Ga-rich films with no In": 52, "leaves a lasting rearrangement of the film": 8, "lies over another that a wider search found at its site": 12, "relaxes to another structure in HSE06": 2}, "mean": {"r²SCAN": -0.49, "LAK": -0.52, "HSE06": -0.53}, "standard_deviation": {"r²SCAN": 0.3, "HSE06": 0.32}, "least": {"r²SCAN": -1.34, "LAK": -1.35, "HSE06": -1.44}, "most": {"r²SCAN": -0.02, "LAK": -0.02, "HSE06": -0.02}, "mean_by_the_atom's_neighbours,_or_for_a_hydroxyl's_H_by_its_O's": {"3 O (37 values)": {"r²SCAN": -0.47, "LAK": -0.5, "HSE06": -0.51}, "3 O and 1 H (4 values)": {"r²SCAN": -0.64, "LAK": -0.68, "HSE06": -0.68}, "4 O (8 values)": {"r²SCAN": -0.62, "LAK": -0.64, "HSE06": -0.68}}}, "the Ga 2p shift of the nearest metal to an H on metal at charge +1, with the hole, in eV": {"values": 24, "how_many_of_those_are_of_a_form_that": {"leaves a lasting rearrangement of the film": 2}, "mean": {"r²SCAN": 0.16, "LAK": 0.16, "HSE06": 0.15}, "standard_deviation": {"r²SCAN": 0.22, "LAK": 0.23, "HSE06": 0.23}, "least": {"r²SCAN": -0.32, "LAK": -0.3, "HSE06": -0.38}, "most": {"r²SCAN": 0.62, "LAK": 0.66, "HSE06": 0.63}, "mean_by_the_atom's_neighbours,_or_for_a_hydroxyl's_H_by_its_O's": {"3 O and 1 H (14 values)": {"r²SCAN": 0.12, "LAK": 0.11, "HSE06": 0.11}, "4 O and 1 H (10 values)": {"r²SCAN": 0.21, "LAK": 0.23, "HSE06": 0.21}}}, "the Ga 2p shift of the nearest metal to an H on metal at charge −1 (with two electrons trapped on metals), with the hole, in eV": {"values": 24, "how_many_of_those_are_of_a_form_that": {"is of a sort that in HSE06 is almost never as stable as charge +1, except in Ga-rich films with no In": 24, "leaves a lasting rearrangement of the film": 3, "lies over another that a wider search found at its site": 6, "relaxes to another structure in HSE06": 1}, "mean": {"HSE06": -0.3}, "standard_deviation": {"r²SCAN": 0.29, "LAK": 0.3}, "least": {"r²SCAN": -0.81, "LAK": -0.85, "HSE06": -0.86}, "most": {"r²SCAN": 0.39, "LAK": 0.39, "HSE06": 0.43}, "mean_by_the_atom's_neighbours,_or_for_a_hydroxyl's_H_by_its_O's": {"3 O and 1 H (7 values)": {"r²SCAN": -0.24, "LAK": -0.25}, "4 O and 1 H (16 values)": {"LAK": -0.26, "HSE06": -0.29}}}, "the O 1s shift of the most changed O within 4 Å at charge +1, with the hole, in eV": {"values": 24, "how_many_of_those_are_of_a_form_that": {"leaves a lasting rearrangement of the film": 2}, "mean": {"r²SCAN": 0.39, "LAK": 0.4, "HSE06": 0.41}, "standard_deviation": {"r²SCAN": 0.43, "LAK": 0.44, "HSE06": 0.45}, "least": {"r²SCAN": -1.04, "LAK": -1.02, "HSE06": -1.06}, "most": {"r²SCAN": 1.18, "LAK": 1.2, "HSE06": 1.24}}, "the O 1s shift of the most changed O within 4 Å at charge −1 (with two electrons trapped on metals), with the hole, in eV": {"values": 27, "how_many_of_those_are_of_a_form_that": {"is of a sort that in HSE06 is almost never as stable as charge +1, except in Ga-rich films with no In": 27, "leaves a lasting rearrangement of the film": 4, "lies over another that a wider search found at its site": 7, "relaxes to another structure in HSE06": 1}, "mean": {"r²SCAN": -0.34, "LAK": -0.35, "HSE06": -0.35}, "standard_deviation": {"r²SCAN": 0.51, "LAK": 0.51, "HSE06": 0.52}, "least": {"r²SCAN": -1.15, "LAK": -1.17, "HSE06": -1.19}, "most": {"r²SCAN": 0.66, "LAK": 0.66, "HSE06": 0.68}, "mean_by_the_atom's_neighbours,_or_for_a_hydroxyl's_H_by_its_O's": {"Ga2 (4 values)": {"r²SCAN": -0.78, "LAK": -0.77, "HSE06": -0.8}, "Ga3 (22 values)": {"LAK": -0.32, "HSE06": -0.32}}}, "the change from the perfect film in the mean initial-state shift of the O within 4 Å of the defect at charge +1, in eV": {"values": 24, "how_many_of_those_are_of_a_form_that": {"leaves a lasting rearrangement of the film": 2}, "mean": {"r²SCAN": 0.15}, "standard_deviation": {"r²SCAN": 0.1}, "least": {"r²SCAN": -0.06}, "most": {"r²SCAN": 0.3}}, "the change from the perfect film in the mean initial-state shift of the O within 4 Å of the defect at charge −1 (with two electrons trapped on metals), in eV": {"values": 27, "how_many_of_those_are_of_a_form_that": {"is of a sort that in HSE06 is almost never as stable as charge +1, except in Ga-rich films with no In": 27, "leaves a lasting rearrangement of the film": 4, "lies over another that a wider search found at its site": 7, "relaxes to another structure in HSE06": 1}, "mean": {"r²SCAN": -0.1}, "standard_deviation": {"r²SCAN": 0.12}, "least": {"r²SCAN": -0.26}}, "the change from the perfect film in the number of the cell's O with an initial-state shift of over +0.8 eV at charge +1": {"values": 24, "how_many_of_those_are_of_a_form_that": {"leaves a lasting rearrangement of the film": 2}, "mean": {"r²SCAN": 1.12}, "standard_deviation": {"r²SCAN": 1.45}, "least": {"r²SCAN": -1.0}, "most": {"r²SCAN": 6.0}}, "the change from the perfect film in the number of the cell's O with an initial-state shift of over +0.8 eV at charge −1 (with two electrons trapped on metals)": {"values": 27, "how_many_of_those_are_of_a_form_that": {"is of a sort that in HSE06 is almost never as stable as charge +1, except in Ga-rich films with no In": 27, "leaves a lasting rearrangement of the film": 4, "lies over another that a wider search found at its site": 7, "relaxes to another structure in HSE06": 1}, "mean": {"r²SCAN": -0.44}, "standard_deviation": {"r²SCAN": 0.75}, "least": {"r²SCAN": -2.0}, "most": {"r²SCAN": 1.0}}}